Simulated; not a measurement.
{"formula": "Rb3Ag2HAs4O14", "space_group": "P-1", "property": "refractive index and optical absorption", "method": {"name": "r²SCAN by independent particles, moved to HSE06's gap, without excitons, local fields, phonons or spin–orbit coupling", "program": "dft", "known_error": "We have no test on magnets, and in our tests on 54 other crystals with direct gaps over 1.2 eV, it missed the refractive index measured below the gap by 3% on average."}, "notes": ["The onsets share the error of HSE06's gap. We have no test on such magnets, and in our tests on 44 magnetic insulators of 3d metals HSE06 missed the measured gap by 0.7 eV on average.", "The remaining notes are on the crystal's structure and ground state.", "r²SCAN can choose the wrong magnetic order, or give one to a crystal that really has none."], "caution": "Some of these results are doubtful; see the notes after them.", "values": {"refractive_index_at_long_wavelengths": 1.87, "electronic_permittivity": 3.49, "refractive_index_at_589_nm": 2.29, "refractive_index_at_589_nm_by_polarisation": {"at 47° from b": 1.68, "at 33° from c": 1.83, "along a": 3.1}, "birefringence_at_long_wavelengths": 0.519, "birefringence_at_589_nm": 1.429, "abbe_number": null, "onset_of_direct_absorption_at_1_per_μm_eV": 2.36, "onset_above_band_gap_eV": 0.01, "onset_of_direct_absorption_at_10_per_μm_eV": 2.36, "direct_absorption_at_589_nm_per_μm": 0, "efficiency_of_an_ideal_solar_cell_0.5_μm_thick_by_direct_absorption_percent": 9.6}, "structure": {"cell": {"a": 5.755, "b": 6.012, "c": 13.355, "alpha": 91.19, "beta": 100.78, "gamma": 117.46}, "sites": [["Rb", "1a", 0, 0, 0], ["Rb", "2i", 0.2089, 0.8618, 0.5655], ["Ag", "2i", 0.0093, 0.7359, 0.2757], ["H", "1e", 0.5, 0.5, 0], ["As", "2i", 0.4074, 0.4534, 0.3444], ["As", "2i", 0.4336, 0.6934, 0.1448], ["O", "2i", 0.2349, 0.1226, 0.8114], ["O", "2i", 0.2536, 0.3825, 0.6183], ["O", "2i", 0.2677, 0.6287, 0.3783], ["O", "2i", 0.2599, 0.8405, 0.1668], ["O", "2i", 0.2825, 0.1694, 0.3815], ["O", "2i", 0.3333, 0.4177, 0.2074], ["O", "2i", 0.3546, 0.5797, 0.0201]], "relaxed_in": "r²SCAN", "starting_structure": "a calculated one from the Open Quantum Materials Database"}, "ground_state": {"method": "r²SCAN", "program": "dft", "energy_above_hull_meV_per_atom": 5, "magnetic_order": "antiferromagnetic"}, "notes_on_the_results": {"notes": ["Every transition is moved up by 1.44 eV, which makes the least direct gap 2.36 eV, as in HSE06. That is also its band gap, to within 0.02 eV.", "The transition across r²SCAN's least direct gap is weak: its Kane energy 2|p|²/m is 0.40 eV, as a mean over polarisations. Several states lie at each end, and the Kane energy is summed over those at one end. No transition at that point up to 3.0 eV higher has a mean Kane energy of 1 eV. But absorption is strong just above that gap, so the transition across the least direct gap doesn't describe the edge.", "Some polarisation reaches 1 per μm at 2.36 eV, and each has done so by 3.12 eV. But they don't all reach it at once until 3.28 eV.", "Up to 9 eV, the mean ε₂, smoothed by 0.1 eV, has peaks of 1.2 at 3.5 eV, 2.3 at 4.2 eV, 0.94 at 5.8 eV and 1.7 at 7.7 eV.", "The mean index doesn't rise from 656 nm to 486, where it is 2.10 and 0.80, so it has no Abbe number.", "Sunlight (AM1.5G) offers 8.1 mA/cm² above the band gap of 2.35 eV, of which a film 500 nm thick on a mirror, with no reflection at its front, absorbs 5.1. With only the radiative loss of a perfect absorber with that gap, a film's efficiency would be 9.6%. That is as uncertain as the absorption near the edge.", "The shift exceeds the gap that it corrects, so the strength of the absorption near the edge is uncertain. Where that absorption is strong, the index is uncertain too, even at long wavelengths. In a magnet one shift for all transitions is crude, and those within an ion's own shell, which colour many such crystals, are missing. Local fields, which are strong in a molecule or a molecular ion, would lower the index most along its bonds, and can halve the birefringence.", "The remaining notes are on the crystal's structure and ground state.", "Without a U, the gap in r²SCAN of a compound with moments on an open d shell can be several times too narrow."]}, "run_times": {"this_property": ["HSE06 single point with band energies (48 atoms, 8 k-points, bands at 6 k-points, spin-polarised): 2.2 min on 32 vCPUs (Intel Xeon).", "r²SCAN single point with independent-particle optics (48 atoms, 60 k-points, 30-point k-mesh for the optics, 371 bands, k·p interpolation between the k-points, spin-polarised): 5.6 min on 16 vCPUs (Intel Xeon).", "r²SCAN single point with independent-particle optics (48 atoms, 60 k-points, 1 k-point for the optics, 64 empty bands, spin-polarised): 2.9 min on 16 vCPUs (Intel Xeon).", "Together these used 3.4 vCPU-hours."]}}